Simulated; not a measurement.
{"formula": "Ba2V2O7", "space_group": "P-1", "property": "spin–orbit splittings at the band edges", "method": {"name": "r²SCAN with spin–orbit coupling", "program": "dft", "known_error": "In our tests on 11 semiconductors with no atom heavier than tellurium, r²SCAN's split-off energies were typically 5% under the measured ones (in Carrier and Wei, arXiv:cond-mat/0403409), while its gaps are usually too narrow, and its spin splittings have had only one test against measurement (Sakano et al., arXiv:1205.3005)."}, "notes": ["The bands, and so the gap, were made self-consistent with spin–orbit coupling, with no atom moved.", "The crystal has an inversion, which with time reversal keeps every level twofold, so no band's spins are split.", "Coordinates of k are in the reciprocal axes of the conventional cell.", "The remaining notes are on the crystal's structure and ground state.", "In our tests on thirteen oxides of pentavalent V, the gap in r²SCAN was from 13% narrower than the measured one to 30% wider, and more often wider."], "caution": "The crystal's structure or ground state is in some doubt; see the notes after the results.", "structure": {"cell": {"a": 7.337, "b": 7.343, "c": 13.572, "alpha": 80.78, "beta": 87.63, "gamma": 89.58}, "sites": [["Ba", "2i", 0.0863, 0.3308, 0.1576], ["Ba", "2i", 0.229, 0.741, 0.345], ["Ba", "2i", 0.3303, 0.2845, 0.8582], ["Ba", "2i", 0.3604, 0.8704, 0.6416], ["V", "2i", 0.1575, 0.8092, 0.0842], ["V", "2i", 0.172, 0.1962, 0.4134], ["V", "2i", 0.23, 0.4011, 0.6036], ["V", "2i", 0.433, 0.8026, 0.8942], ["O", "2i", 0.0049, 0.3233, 0.9541], ["O", "2i", 0.0078, 0.1196, 0.3478], ["O", "2i", 0.0563, 0.9517, 0.1535], ["O", "2i", 0.0911, 0.2853, 0.5249], ["O", "2i", 0.0935, 0.4419, 0.701], ["O", "2i", 0.2912, 0.6626, 0.1586], ["O", "2i", 0.2951, 0.3526, 0.3358], ["O", "2i", 0.2977, 0.9228, 0.9782], ["O", "2i", 0.2992, 0.6676, 0.8361], ["O", "2i", 0.3147, 0.0165, 0.4473], ["O", "2i", 0.3127, 0.598, 0.5393], ["O", "2i", 0.3975, 0.2603, 0.6536], ["O", "2i", 0.3973, 0.3173, 0.0477], ["O", "2i", 0.4803, 0.0331, 0.1957]], "relaxed_in": "r²SCAN", "starting_structure": "a calculated one from the Materials Project"}, "values": {"r²SCAN_gap_without_the_coupling_eV": 3.92, "r²SCAN_gap_with_the_coupling_eV": 3.92, "valence_top_at": "near k = (0.44, 0.48, 0.42)", "conduction_bottom_at": "zone-boundary point k = (0.5, 0, 0.5)", "valence_spin_splitting_meV": 0, "valence_spin_splitting_coefficient_α_eV_Å": 0, "conduction_spin_splitting_meV": 0, "conduction_spin_splitting_coefficient_α_eV_Å": 0}, "measured": ["Measured: band gap 3.09 eV (powder, UV-visible absorption edge)."], "ground_state": {"method": "r²SCAN", "program": "dft", "energy_above_hull_meV_per_atom": 0, "magnetic_order": "none"}, "notes_on_the_results": {"notes": ["Without the coupling, neither edge is a threefold level that lies clear of the other bands, so no split-off energy is given.", "The remaining notes are on the crystal's structure and ground state.", "Learned potentials relaxed some other structures of this formula and put them higher, and DFT didn't calculate them, so one may still be lower."]}, "run_times": {"this_property": ["r²SCAN+SOC single point with band energies (44 atoms, 18 k-points, with a search for the band edges): 1.7 h on 16 vCPUs (AMD EPYC)."]}}